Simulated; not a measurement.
{"formula": "La2Al4O9", "space_group": "Pbam", "property": "spin–orbit splittings at the band edges", "method": {"name": "r²SCAN with spin–orbit coupling", "program": "dft", "known_error": "In our tests on 11 semiconductors with no atom heavier than tellurium, r²SCAN's split-off energies were typically 5% under the measured ones (in Carrier and Wei, arXiv:cond-mat/0403409), while its gaps are usually too narrow, and its spin splittings have had only one test against measurement (Sakano et al., arXiv:1205.3005)."}, "notes": ["The bands, and so the gap, were made self-consistent with spin–orbit coupling, with no atom moved.", "The crystal has an inversion, which with time reversal keeps every level twofold, so no band's spins are split.", "Coordinates of k are in the reciprocal axes of the conventional cell.", "The remaining notes are on the crystal's structure and ground state.", "The gap in r²SCAN is typically 20 to 30% too narrow, by our tests."], "structure": {"cell": {"a": 7.639, "b": 8.395, "c": 5.666}, "sites": [["La", "4g", 0.1489, 0.325, 0], ["Al", "4e", 0, 0, 0.2588], ["Al", "4h", 0.1425, 0.6612, 0.5], ["O", "2d", 0, 0.5, 0.5], ["O", "4g", 0.1533, 0.0514, 0], ["O", "4h", 0.1479, 0.0727, 0.5], ["O", "8i", 0.103, 0.782, 0.2499]], "relaxed_in": "r²SCAN", "starting_structure": "a calculated one from the Materials Project"}, "values": {"r²SCAN_gap_without_the_coupling_eV": 4.32, "r²SCAN_gap_with_the_coupling_eV": 4.32, "valence_top_at": "near k = (0.42, 0.33, 0)", "conduction_bottom_at": "Γ", "valence_spin_splitting_meV": 0, "valence_spin_splitting_coefficient_α_eV_Å": 0, "conduction_spin_splitting_meV": 0, "conduction_spin_splitting_coefficient_α_eV_Å": 0}, "ground_state": {"method": "r²SCAN", "program": "dft", "energy_above_hull_meV_per_atom": 115, "magnetic_order": "none"}, "notes_on_the_results": {"notes": ["Without the coupling, neither edge is a threefold level that lies clear of the other bands, so no split-off energy is given."]}, "run_times": {"this_property": ["r²SCAN+SOC single point with band energies (30 atoms, 24 k-points, with a search for the band edges over many further k-points): 27 s on 16 vCPUs (AMD EPYC)."]}}